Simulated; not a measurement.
{"title": "Selective deposition: binding and first reactions of BuNH₂ [butylamine] on amorphous Si₃N₄ with 4.3 NH₂ and 4.3 NH per nm²", "notation": "A star marks what is bound to the surface.", "series": [{"series": "Selective deposition: BuNH₂ [butylamine] on each surface", "what_changes": "the surface"}, {"series": "Selective deposition: each inhibitor on amorphous Si₃N₄ with 4.3 NH₂ and 4.3 NH per nm²", "what_changes": "the inhibitor"}], "method": {"slab": "The slab was cut from a glass that learned NEP potentials quenched from the melt, and that r²SCAN+rVV10 relaxed to zero stress. Its lower part is held, and the cut bonds there are capped with H. The learned PET-MAD-S 1.6 annealed both the glass and the slab's top, and r²SCAN+rVV10 then chose among several forms. For this record DFT relaxed all but the 39 held atoms of the slab's 105 (Si₃₁N₄₆H₂₈), in a periodic cell of 10.73 by 10.87 Å at 87° (1.16 nm²) that is 30 Å high.", "dft": "Plane-wave PAW DFT, with a cutoff of 510 eV (around which the plane waves fade out), the Γ point alone, Gaussian smearing of 0.01 eV and a dipole correction. Each gas is one molecule in a box, at the same cutoff. Structures were converged on r²SCAN+rVV10's own forces, to 0.03 eV/Å unless a doubt says otherwise, by our optimiser, in which a learned potential only chooses the next point. Each energy is then a single point with a search for lower electronic states, magnetic ones included. The values in HSE06-D3(BJ), optB88-vdW, rev-vdW-DF2 and ωB97M-V are such single points on r²SCAN+rVV10's structures, and not those methods' own minima or saddles.", "search_for_poses": "Poses of the whole molecule were proposed by the learned potential PET-MAD-S 1.6.0 and another learned potential, from 240 starts and by brief heating. DFT relaxed 7 of the lowest. The bound state is the lowest that stayed whole, of those and of the reactions' own starts, and a lower one may exist.", "search_for_reactions": "The sorts of reaction were chosen by rule, from the molecule's groups and the face's sites. Each was searched with the potential PET-MAD (PET-MAD-S 1.6, learned from r²SCAN without spin), with D3(BJ) added, from many docked starts at a few sites of each kind and from the lowest poses, by climbing from half-made bonds and by driving them. A second search with a learned potential proposed further paths. DFT followed the likeliest paths of the likeliest sorts, going by their tops and by how firmly their products are held. A product is its own path's, and a lower one may lie at another site. A saddle has a negative curvature in DFT, and was followed down on both sides. No barrier was searched for between the gas, the bound state and a path's own start. A lower path, or another reaction altogether, may exist.", "warnings": "The optimiser's points go through the program's interface for dynamics, which can warn of a trajectory's energy whenever the search jumps to an unrelated structure. A real change of electronic state at a given structure shows against its single point, and is then listed as a doubt.", "states": "All of these are r²SCAN+rVV10's, unless a key names another method. An atom's number is its place in the cell, and a bonded neighbour is any atom within about 1.3 times the sum of the covalent radii, which at a saddle can be a mere contact. Energies count from the surface before the step, with any arriving gas far away. An imaginary wavenumber is from DFT's curvature along a direction that the optimiser's model gave, so its size is a lower limit. A slab's gap and edges are those of the whole thin slab at its k-points, surface states and underside included, so they aren't the material's own. Where a molecule has no bound empty level, its LUMO is a state of its box. The dipole is the whole cell's, and is positive where its positive end is on top. Lists of vibrations hold the other atoms still, and so can give a smaller imaginary one. Positions are those of the molecule and the atoms that hold it, with the vacuum along +z."}, "known_errors": ["This method's transition states missed our check against measurements: r²SCAN+rVV10 put 18 of 19, mostly of small molecules on silicon and metals, lower against the gas than experiments do, and was off by 0.38 eV on average (76% of their mean size, or 3.7 decades in a rate at 250 °C), and rev-vdW-DF2 by 0.30 eV (59%). A second check judged r²SCAN+rVV10's mean errors by pass marks that we fixed beforehand. Its measurements are mostly of small molecules, and its desorptions mostly of weakly bound ones, near 200 K. The 55 free-energy barriers to desorption from metals were 22% off, mostly too high, which passes, but is no better than guessing one value for all (rev-vdW-DF2 was 30% off, mostly too low, and misses). Without Au and Ag r²SCAN+rVV10's error is 32%, which would miss. The 31 on bare oxides and graphite were 18% off, which passes (rev-vdW-DF2 was 29% off, and misses). The 20 prefactors of desorption were 1.5 decades off, mostly too high, which only just passes, but is no better than guessing one value for all. The 16 free-energy barriers to a first reaction on metals were 26% off, mostly too low, which misses (rev-vdW-DF2 was 26% off, mostly too low, and misses). The 14 free-energy barriers to a layer's decomposition on metals were 51% off, mostly too high, which misses, and is no better than guessing one value for all (rev-vdW-DF2 was 50% off, and misses). The worst was four times too high, in a perfect layer that left its fragments no free site, and 3 more layers gave no value. The 10 chances that a precursor reacts at a collision were 4.2 decades off, too high in 8, which misses, and is no better than guessing one value for all (rev-vdW-DF2 was 4.0 decades off, too high in 8, and misses). About half of those references are our estimates from the dose that saturates a face, whereas the calculation is for its best site. The 12 chances that H₂ or CH₄ reacts at a collision with a metal were 1.6 decades off, too high in 12, which passes (rev-vdW-DF2 was 1.0 decades off, too high in 10, and passes). The 43 full layers' densities were 27% off, which misses. On metals the outcome was right for 42 of 43 molecules that react on heating, and 18 of 27 that leave whole, which misses. Another 5 of its slowest cases hadn't ended. No rate was checked for a precursor of Mo, Ru or Hf, on a native oxide, or for any precursor on a layer.", "In r²SCAN+rVV10, 39 bound states moved by 0.02 eV on average (1% of the binding), and by 0.2 eV at most. The tops of 34 fastest reactions moved by 0.11 eV (11% of the barrier): four were lower by 0.1 to 0.5 eV, and three were higher, the worst by 0.8 and 1.2 eV. Once a slower reaction's top fell by 0.5 eV, which made it the fastest. Both searches share their potentials and their rules for sites, so they can miss the same path.", "Outside the rates, energies are electronic ones, extrapolated to no smearing, with no zero-point, thermal or entropy terms and no spin–orbit coupling. They hold for this slab and coverage, and the slab's size wasn't varied for this case.", "The face is one ideal slab, without steps, defects or impurities other than any that its description names, and it carries one such molecule in each cell.", "These are calculated steps on ideal slabs, and no forecast of whether or where a film grows, even where the methods agree. A rule that we built on such steps called 22 of 50 published cases of selective deposition rightly (44%), where always saying “no selectivity” gets 25.", "The Si₃N₄ slab isn't in its lowest form. The values here count from the slab as it was prepared, unless they say otherwise."], "doubts": ["This is one patch of 1.2 nm² of one glass, whose sites differ from each other and from other patches'. Its top has tetrahedra that share an edge, which may be unusually reactive."], "binding": {"value": {"quantity": "adsorption energy, which is negative where it binds. With its sign turned it's the barrier to desorption, if none lies in the way of adsorption", "eV": {"r²SCAN+rVV10": -0.91, "HSE06-D3(BJ)": -0.92, "optB88-vdW": -0.95, "rev-vdW-DF2": -0.82, "ωB97M-V": -0.92}, "agreement": "The slab's 5 methods with dispersion agree on the sign, and span 0.13 eV, or 14% of r²SCAN+rVV10's value."}, "relaxed_poses_above_the_lowest_in_r²SCAN+rVV10_eV": "0.00 (it reacted), 0.01 (it reacted), 0.32, 0.32, 0.34, 0.35, 0.35. These are the relaxations' own energies, before any search for a lower magnetic state.", "held_by": "1 bond between its N and the face's Si and 1 hydrogen bond between its H and the face's N", "shortest_distances_Å": {"its N to the face's Si": 2.08, "its H to the face's N": 2.15}, "states": {"the surface alone": {"bonded_neighbours_Å": {"Si69": "N50 1.73, N70 1.74, N72 1.74, N57 1.78, Si59 2.41"}, "bader_charges_e": {"Si69": 3.18}, "gap_eV": {"r²SCAN+rVV10": 3.77, "HSE06-D3(BJ)": 4.4}, "band_edges_from_the_vacuum_eV": {"r²SCAN+rVV10": {"highest_filled": -4.53, "lowest_empty": -0.76}, "HSE06-D3(BJ)": {"highest_filled": -5.15, "lowest_empty": -0.75}}, "dipole_e_Å": 0.48}, "the free molecule": {"bonded_neighbours_Å": {"N110": "H120 1.01, H121 1.01, C109 1.46", "H121": "N110 1.01"}, "bader_charges_e": {"N110": -1.04, "H121": 0.34}, "homo_lumo_gap_eV": {"r²SCAN+rVV10": 5.47, "HSE06-D3(BJ)": 5.94}}, "the bound molecule": {"bonded_neighbours_Å": {"Si69": "N72 1.75, N70 1.78, N57 1.82, N50 1.86, N110 2.08, Si59 2.47", "N110": "H120 1.02, H121 1.02, C109 1.48, Si69 2.08", "H121": "N110 1.02"}, "bader_charges_e": {"Si69": 3.17, "N110": -1.19, "H121": 0.41, "sum over the atoms from the gas": -0.01}, "gap_eV": {"r²SCAN+rVV10": 3.61, "HSE06-D3(BJ)": 4.16}, "dipole_e_Å": 0.67}}, "vibrations": {"method": "r²SCAN+rVV10, harmonic, with imaginary wavenumbers written as negative", "moving_atoms": "C4H12N2Si", "zero_point_energy_less_the_reactants_eV": 0.11, "wavenumbers_per_cm": [3497, 3421, 3385, 3112, 3087, 3071, 3060, 3039, 3017, 3001, 2997, 2979, 1593, 1508, 1500, 1489, 1484, 1467, 1406, 1398, 1389, 1366, 1345, 1306, 1293, 1213, 1187, 1183, 1108, 1089, 1071, 1039, 974, 938, 885, 799, 780, 751, 711, 690, 626, 609, 530, 497, 433, 424, 397, 319, 288, 229, 183, 159, 123, 107, 73, 62, 40]}, "positions_Å": "N50 1.01 9.68 11.76; N57 3.08 8.01 12.14; Si59 -0.08 8.56 12.44; Si69 2.19 9.25 13.13; N70 2.90 10.87 13.35; N72 0.74 8.72 13.96; C106 3.98 4.57 16.47; C107 5.02 5.68 16.45; C108 4.43 7.09 16.35; C109 3.59 7.28 15.10; N110 3.32 8.70 14.79; H111 3.26 4.71 17.29; H112 3.41 4.53 15.54; H113 4.45 3.59 16.62; H114 5.64 5.62 17.35; H115 5.69 5.53 15.60; H116 5.25 7.81 16.35; H117 3.82 7.30 17.24; H118 4.12 6.87 14.23; H119 2.65 6.74 15.15; H120 2.88 9.17 15.58; H121 4.20 9.17 14.59"}, "reactions": [{"sort": "a reaction in which the face's N–Si bond parts", "equation": "BuNH₂ → C₄H₁₁N*, with new covalent bonds, with further changes of bonds", "reacting_bonds": {"where_the_path's_search_began": "as in a pose that reacted while it was relaxed", "bonds_to_form": ["N110–Si62"], "bonds_to_break": ["N48–Si62"]}, "outcome": "One saddle was found on the path. The product has a lower form, which a learned potential found and DFT relaxed, and the way to it wasn't calculated. The reaction energy is that form's.", "doubts": ["Some of these results are doubtful; see the notes after them."], "values": [{"quantity": "barrier, from the bound molecule to the highest saddle", "eV": {"r²SCAN+rVV10": 0.99, "HSE06-D3(BJ)": 1.02, "optB88-vdW": 1.0, "rev-vdW-DF2": 0.97, "ωB97M-V": 1.03}, "agreement": "The slab's 5 methods with dispersion span 0.06 eV, or 6% of r²SCAN+rVV10's value."}, {"quantity": "energy of the highest saddle, from the reactants apart", "eV": {"r²SCAN+rVV10": 0.08, "HSE06-D3(BJ)": 0.1, "optB88-vdW": 0.05, "rev-vdW-DF2": 0.15, "ωB97M-V": 0.11}, "agreement": "The slab's 5 methods with dispersion agree on the sign, and span 0.10 eV, about a value near zero."}, {"quantity": "reaction energy with all the products on the surface, from the reactants apart", "eV": {"r²SCAN+rVV10": -1.5, "HSE06-D3(BJ)": -1.42, "optB88-vdW": -1.52, "rev-vdW-DF2": -1.39, "ωB97M-V": -1.41}, "agreement": "The slab's 5 methods with dispersion agree on the sign, and span 0.13 eV, or 9% of r²SCAN+rVV10's value."}], "notes": ["Where two minima follow each other on the path, the saddle between them wasn't located. They can differ in conformation or in bonding."], "states": [{"state": "the path's start", "is": "a minimum", "energy_eV": -0.5, "lengths_Å": {"N110–Si62": 3.86, "N48–Si62": 1.86}}, {"state": "intermediate 1", "is": "a minimum", "energy_eV": -0.53, "lengths_Å": {"N110–Si62": 3.7, "N48–Si62": 1.87}, "bonded_neighbours_Å": {"N48": "Si31 1.74, Si62 1.87, Si61 1.87", "Si62": "N94 1.71, N68 1.71, N56 1.81, N48 1.87", "N110": "H120 1.02, H121 1.02, C109 1.46"}, "bader_charges_e": {"N48": -2.33, "Si62": 3.18, "N110": -1.06, "sum over the atoms from the gas": -0.02}, "gap_eV": {"r²SCAN+rVV10": 3.89, "HSE06-D3(BJ)": 4.55}, "dipole_e_Å": 0.37}, {"state": "the saddle", "is": "a saddle", "energy_eV": 0.08, "lengths_Å": {"N110–Si62": 2.24, "N48–Si62": 2.35}, "angles_deg": {"N48–Si62–N110": 155}, "imaginary_wavenumber_per_cm": 167, "bonded_neighbours_Å": {"N48": "Si31 1.72, Si61 1.77, Si62 2.35", "Si62": "N94 1.71, N68 1.71, N56 1.75, N110 2.24, N48 2.35", "N110": "H120 1.02, H121 1.02, C109 1.48, Si62 2.24"}, "bader_charges_e": {"N48": -2.24, "Si62": 3.12, "N110": -1.14, "sum over the atoms from the gas": 0.02}, "gap_eV": {"r²SCAN+rVV10": 3.59, "HSE06-D3(BJ)": 4.11}, "dipole_e_Å": 0.72}, {"state": "the path's end", "is": "a minimum", "energy_eV": -1.11, "lengths_Å": {"N110–Si62": 1.89, "N48–Si62": 3.3}, "bonded_neighbours_Å": {"N48": "Si31 1.74, Si46 1.77, Si61 1.81", "Si62": "N94 1.68, N68 1.70, N56 1.71, N110 1.89", "N110": "H120 1.02, H121 1.04, C109 1.50, Si62 1.89"}, "bader_charges_e": {"N48": -2.38, "Si62": 3.2, "N110": -1.33, "sum over the atoms from the gas": 0.0}, "gap_eV": {"r²SCAN+rVV10": 3.64, "HSE06-D3(BJ)": 4.12}, "dipole_e_Å": 0.68, "other_bonds_since_the_reactants": "Si46–N48 formed, and Si46–N55 parted"}, {"state": "the settled product", "bonded_neighbours_Å": {"N48": "Si31 1.73, Si61 1.79, Si46 1.79", "Si62": "N68 1.65, N94 1.70, N56 1.73, N110 1.91", "N110": "H120 1.02, H121 1.03, C109 1.49, Si62 1.91"}, "bader_charges_e": {"N48": -2.38, "Si62": 3.19, "N110": -1.3}, "gap_eV": {"r²SCAN+rVV10": 3.8, "HSE06-D3(BJ)": 4.31}, "dipole_e_Å": 0.66}], "vibrations_at_its_top": {"method": "r²SCAN+rVV10, harmonic, with imaginary wavenumbers written as negative", "moving_atoms": "C4H12N2Si", "zero_point_energy_less_the_reactants_eV": 0.07, "wavenumbers_per_cm": [3486, 3477, 3368, 3090, 3082, 3069, 3052, 3033, 3011, 3003, 2995, 2977, 1639, 1501, 1495, 1493, 1481, 1471, 1400, 1394, 1387, 1371, 1338, 1314, 1292, 1230, 1199, 1148, 1111, 1077, 1071, 1051, 993, 938, 908, 841, 808, 739, 708, 647, 547, 520, 493, 467, 420, 385, 297, 254, 230, 172, 139, 132, 114, 105, 33, 29, -99]}, "positions_Å": {"the saddle": "Si31 7.51 3.00 9.89; N48 7.87 2.40 11.47; N56 4.65 1.22 12.30; Si61 9.43 2.75 12.24; Si62 6.24 1.58 12.94; N68 7.36 0.29 12.93; N94 6.30 3.07 13.77; C106 2.10 0.29 18.51; C107 2.98 1.20 17.67; C108 3.81 0.42 16.65; C109 4.54 1.34 15.69; N110 5.53 0.64 14.84; H111 1.40 -0.26 17.88; H112 2.70 -0.46 19.05; H113 1.53 0.85 19.25; H114 2.36 1.92 17.13; H115 3.65 1.77 18.32; H116 3.15 -0.23 16.06; H117 4.53 -0.22 17.17; H118 3.82 1.83 15.03; H119 5.08 2.12 16.25; H120 6.32 0.37 15.42; H121 5.11 -0.25 14.54", "the settled product": "Si31 7.54 2.99 9.79; Si46 7.70 0.39 11.32; N48 8.12 2.13 11.18; N56 4.52 1.11 12.41; Si61 9.54 2.64 12.15; Si62 5.94 1.11 13.41; N68 7.23 0.20 12.93; N94 6.14 2.63 14.16; C106 2.06 -0.61 18.65; C107 2.82 0.40 17.81; C108 3.72 -0.27 16.77; C109 4.38 0.75 15.87; N110 5.32 0.10 14.91; H111 1.43 -1.24 18.03; H112 2.75 -1.28 19.19; H113 1.43 -0.12 19.39; H114 2.12 1.05 17.29; H115 3.43 1.04 18.46; H116 3.12 -0.94 16.15; H117 4.48 -0.88 17.28; H118 3.62 1.27 15.29; H119 4.96 1.49 16.43; H120 6.16 -0.22 15.39; H121 4.88 -0.75 14.52"}, "notes_on_the_results": {"doubts": ["By the path's end, Si46–N55 parted too. The energies include that."]}}, {"sort": "scission of its N–H bond", "equation": "BuNH₂ → C₄H₁₀N* + H*, by N–H scission, opening one of the face's Si–N bonds", "reacting_bonds": {"where_the_path's_search_began": "with the molecule's H brought to an NH bonded to two Si, and its N to a Si atom bonded to four N and one Si, across the bond between those", "bonds_to_form": ["H120–N72", "N110–Si69"], "bonds_to_break": ["N110–H120", "N72–Si69"]}, "outcome": "One saddle was found on the path.", "values": [{"quantity": "barrier, from the bound molecule to the highest saddle", "eV": {"r²SCAN+rVV10": 1.6, "HSE06-D3(BJ)": 1.6, "optB88-vdW": 1.52, "rev-vdW-DF2": 1.51, "ωB97M-V": 1.69}, "agreement": "The slab's 5 methods with dispersion span 0.18 eV, or 11% of r²SCAN+rVV10's value."}, {"quantity": "energy of the highest saddle, from the reactants apart", "eV": {"r²SCAN+rVV10": 0.69, "HSE06-D3(BJ)": 0.68, "optB88-vdW": 0.57, "rev-vdW-DF2": 0.7, "ωB97M-V": 0.77}, "agreement": "The slab's 5 methods with dispersion agree on the sign, and span 0.20 eV, or 29% of r²SCAN+rVV10's value."}, {"quantity": "reaction energy with all the products on the surface, from the reactants apart", "eV": {"r²SCAN+rVV10": -0.68, "HSE06-D3(BJ)": -0.65, "optB88-vdW": -0.75, "rev-vdW-DF2": -0.57, "ωB97M-V": -0.68}, "agreement": "The slab's 5 methods with dispersion agree on the sign, and span 0.18 eV, or 26% of r²SCAN+rVV10's value."}], "states": [{"state": "the saddle", "is": "a saddle", "energy_eV": 0.69, "lengths_Å": {"H120–N72": 1.66, "N110–Si69": 1.9, "N110–H120": 1.07, "N72–Si69": 2.63}, "angles_deg": {"N110–H120–N72": 139, "Si69–N72–H120": 57, "H120–N110–Si69": 93, "N72–Si69–N110": 67}, "imaginary_wavenumber_per_cm": 269, "bonded_neighbours_Å": {"Si69": "N50 1.73, N57 1.76, N70 1.77, N110 1.90", "N72": "H90 1.02, Si59 1.67", "N110": "H121 1.02, H120 1.07, C109 1.48, Si69 1.90", "H120": "N110 1.07"}, "bader_charges_e": {"Si69": 3.13, "N72": -1.8, "N110": -1.38, "H120": 0.51, "sum over the atoms from the gas": -0.04}, "gap_eV": {"r²SCAN+rVV10": 3.6, "HSE06-D3(BJ)": 4.15}, "dipole_e_Å": 0.48}, {"state": "the path's end", "is": "a minimum", "energy_eV": -0.68, "lengths_Å": {"H120–N72": 1.01, "N110–Si69": 1.74, "N110–H120": 2.04, "N72–Si69": 3.3}, "bonded_neighbours_Å": {"Si69": "N50 1.73, N110 1.74, N70 1.77, N57 1.77", "N72": "H90 1.01, H120 1.01, Si59 1.72", "N110": "H121 1.02, C109 1.46, Si69 1.74", "H120": "N72 1.01"}, "bader_charges_e": {"Si69": 3.18, "N72": -1.61, "N110": -1.51, "H120": 0.42, "sum over the atoms from the gas": -0.37}, "gap_eV": {"r²SCAN+rVV10": 3.88, "HSE06-D3(BJ)": 4.51}, "dipole_e_Å": 0.41}]}, {"sort": "condensation of its N–H with the face's N–H group", "equation": "NH₂* + BuNH₂ → C₄H₁₀N* + NH₃", "reacting_bonds": {"where_the_path's_search_began": "in place of an NH₂ bonded to one Si, with the molecule's hydrogen going straight to the NH₂", "bonds_to_form": ["H120–N103", "Si71–N110"], "bonds_to_break": ["N110–H120"], "bonds_free_to_break_or_stay": ["Si71–N103"]}, "outcome": "Two saddles were found on the path.", "doubts": ["Some of these results are doubtful; see the notes after them."], "values": [{"quantity": "barrier, from the bound molecule to the highest saddle", "eV": {"r²SCAN+rVV10": 1.83, "HSE06-D3(BJ)": 1.8, "optB88-vdW": 1.75, "rev-vdW-DF2": 1.69, "ωB97M-V": 1.93}, "agreement": "The slab's 5 methods with dispersion span 0.24 eV, or 13% of r²SCAN+rVV10's value."}, {"quantity": "energy of the highest saddle, from the reactants apart", "eV": {"r²SCAN+rVV10": 0.91, "HSE06-D3(BJ)": 0.88, "optB88-vdW": 0.8, "rev-vdW-DF2": 0.87, "ωB97M-V": 1.01}, "agreement": "The slab's 5 methods with dispersion agree on the sign, and span 0.21 eV, or 23% of r²SCAN+rVV10's value."}, {"quantity": "reaction energy with all the products on the surface, from the reactants apart", "eV": {"r²SCAN+rVV10": -0.69, "HSE06-D3(BJ)": -0.75, "optB88-vdW": -0.82, "rev-vdW-DF2": -0.66, "ωB97M-V": -0.75}, "agreement": "The slab's 5 methods with dispersion agree on the sign, and span 0.16 eV, or 23% of r²SCAN+rVV10's value."}, {"quantity": "reaction energy with the by-product in the gas, from the reactants apart", "eV": {"r²SCAN+rVV10": -0.2, "HSE06-D3(BJ)": -0.26, "optB88-vdW": -0.31, "rev-vdW-DF2": -0.21, "ωB97M-V": -0.27}, "agreement": "The slab's 5 methods with dispersion agree on the sign, and span 0.11 eV, or 55% of r²SCAN+rVV10's value."}, {"quantity": "desorption energy of the by-product, which includes the surface's relaxation afterwards, with no barrier searched for", "eV": {"r²SCAN+rVV10": 0.48, "HSE06-D3(BJ)": 0.49, "optB88-vdW": 0.51, "rev-vdW-DF2": 0.45, "ωB97M-V": 0.47}, "agreement": "The slab's 5 methods with dispersion agree on the sign, and span 0.06 eV, or 12% of r²SCAN+rVV10's value."}], "notes": ["Where two minima follow each other on the path, the saddle between them wasn't located. They can differ in conformation or in bonding."], "states": [{"state": "saddle 1", "is": "a saddle", "energy_eV": 0.91, "lengths_Å": {"H120–N103": 1.32, "Si71–N110": 1.9, "N110–H120": 1.27, "Si71–N103": 1.95}, "angles_deg": {"N110–H120–N103": 130, "Si71–N103–H120": 76, "H120–N110–Si71": 79, "N103–Si71–N110": 75}, "imaginary_wavenumber_per_cm": 1315, "bonded_neighbours_Å": {"Si71": "N70 1.81, N66 1.88, N58 1.89, N110 1.90, N103 1.95", "N103": "H104 1.01, H105 1.02, H120 1.32, Si71 1.95", "N110": "H121 1.02, H120 1.27, C109 1.47, Si71 1.90", "H120": "N110 1.27, N103 1.32"}, "bader_charges_e": {"Si71": 3.13, "N103": -1.45, "N110": -1.43, "H120": 0.51}, "gap_eV": {"r²SCAN+rVV10": 3.7, "HSE06-D3(BJ)": 4.33}, "dipole_e_Å": 0.5}, {"state": "the path's end", "is": "a minimum", "energy_eV": -0.69, "lengths_Å": {"H120–N103": 1.01, "Si71–N110": 1.72, "N110–H120": 3.71, "Si71–N103": 3.92}, "bonded_neighbours_Å": {"Si71": "N110 1.72, N66 1.74, N58 1.80, N70 1.80", "N103": "H104 1.01, H120 1.01, H105 1.02", "N110": "H121 1.02, C109 1.46, Si71 1.72", "H120": "N103 1.01"}, "bader_charges_e": {"Si71": 3.17, "N103": -1.11, "N110": -1.58, "H120": 0.35}, "gap_eV": {"r²SCAN+rVV10": 3.77, "HSE06-D3(BJ)": 4.4}, "dipole_e_Å": 0.46}, {"state": "the surface after the step", "is": "a minimum", "lengths_Å": {"Si71–N110": 1.72}, "bonded_neighbours_Å": {"Si71": "N110 1.72, N66 1.74, N70 1.79, N58 1.79", "N110": "H121 1.01, C109 1.46, Si71 1.72"}, "bader_charges_e": {"Si71": 3.17, "N110": -1.53}, "gap_eV": {"r²SCAN+rVV10": 3.77, "HSE06-D3(BJ)": 4.38}, "band_edges_from_the_vacuum_eV": {"r²SCAN+rVV10": {"highest_filled": -4.53, "lowest_empty": -0.76}, "HSE06-D3(BJ)": {"highest_filled": -5.16, "lowest_empty": -0.77}}, "dipole_e_Å": 0.47}], "notes_on_the_results": {"doubts": ["Intermediate 1 lies 0.83 eV above the path's start. No path up to it was converged, so a higher saddle may lie there."]}}], "rates": {"about": "Rates are by transition-state theory, from each named method's energies on r²SCAN+rVV10's structures, with a value for each temperature. The spread is the range of the methods' logarithms. rev-vdW-DF2 and optB88-vdW are close kin, so their agreement shows little. Gases are ideal, with their translation, rigid rotation, symmetry number and spin. Calculated vibrations are r²SCAN+rVV10's harmonic ones, of the whole molecule and of the surface's light atoms that it engages. A small imaginary one counts as real, and any under 50 cm⁻¹ is raised to that. Estimated vibrations come from a rule of ours, which turns a gas's rigid motions into soft vibrations and is fitted to calculated ones, so their prefactors are only typical ones. On 919 calculated states, most of them outside that fit, it misses the free energy's thermal part by 12% on average (about 13-fold in a rate at 280 °C), and by far more with bulky ligands, so it's shifted to match a like calculated state where there is one. Every site is taken to cover 0.2 nm², to match the calculated one, to ignore its neighbours and to trap each molecule that strikes it while it's empty. Desorption follows from that by detailed balance. “At once” marks a constant over kT/h, about 10¹³ s⁻¹, where this theory fails and no spread is given. A reaction's rate is how fast an unreacted site is converted for good, if that were its only reaction. A product can fall back until its by-product leaves, or until a further step uses it up, which is assumed to take a second. Only the time that a site spends unreacted is counted, so a rate can exceed that step's. The rate includes the wait for a molecule, so it can't exceed the collisions, and methods that all reach that limit may still differ on the barrier. Tunnelling, other conformers and a weakly bound molecule's free gliding are left out, so the spread isn't the whole error. These are single steps on an ideal face, and not rates of growth.", "celsius": [150, 250, 350, 450], "gas_pressure_Pa": 10, "log10_collisions_with_a_site_per_second": [4.5, 4.4, 4.4, 4.4], "the_whole_molecule": {"vibrations": "calculated", "entropy_of_adsorption_J_per_mol_K_at_250_C_and_1_bar": -195, "desorption": {"log10_prefactor_per_second_at_250_C": 18.4, "arrhenius_activation_energy_eV_at_250_C": {"r²SCAN+rVV10": 0.77, "rev-vdW-DF2": 0.68, "optB88-vdW": 0.81, "HSE06-D3(BJ)": 0.77, "ωB97M-V": 0.78}, "log10_rate_constant_per_second": {"r²SCAN+rVV10": [9.2, 11.0, 12.2, 13.0], "rev-vdW-DF2": [10.4, 11.9, 12.9, "at once"], "optB88-vdW": [8.8, 10.6, 11.9, 12.7], "HSE06-D3(BJ)": [9.2, 11.0, 12.2, 13.0], "ωB97M-V": [9.2, 10.9, 12.1, 13.0], "spread": [1.6, 1.3, 1.0, null]}}, "log10_share_of_sites_taken_if_it_did_not_react": {"r²SCAN+rVV10": [-4.8, -6.6, -7.8, -8.7], "rev-vdW-DF2": [-5.9, -7.5, -8.6, -9.3], "optB88-vdW": [-4.3, -6.2, -7.5, -8.4], "HSE06-D3(BJ)": [-4.7, -6.5, -7.8, -8.6], "ωB97M-V": [-4.7, -6.5, -7.7, -8.6], "spread": [1.6, 1.3, 1.1, 0.9]}}, "reactions": [{"equation": "BuNH₂ → C₄H₁₁N*, with new covalent bonds, with further changes of bonds", "note": "By r²SCAN+rVV10 at 350 °C its product mostly falls back, so its rate rests on the assumed further step, and would be higher if that is quicker.", "vibrations": "calculated", "over_its_transition_state_from_the_bound_molecule": {"log10_prefactor_per_second_at_250_C": 13.2, "arrhenius_activation_energy_eV_at_250_C": {"r²SCAN+rVV10": 0.98, "rev-vdW-DF2": 0.96, "optB88-vdW": 0.99, "HSE06-D3(BJ)": 1.01, "ωB97M-V": 1.01}, "log10_rate_constant_per_second": {"r²SCAN+rVV10": [1.5, 3.7, 5.3, 6.4], "rev-vdW-DF2": [1.8, 4.0, 5.5, 6.5], "optB88-vdW": [1.4, 3.7, 5.2, 6.3], "HSE06-D3(BJ)": [1.2, 3.5, 5.0, 6.2], "ωB97M-V": [1.1, 3.4, 5.0, 6.1], "spread": [0.7, 0.6, 0.5, 0.4]}}, "log10_reverse_rate_constant_per_second": {"r²SCAN+rVV10": [-5.2, -1.6, 0.8, 2.6], "rev-vdW-DF2": [-4.7, -1.2, 1.1, 2.9], "optB88-vdW": [-5.1, -1.5, 0.9, 2.7], "HSE06-D3(BJ)": [-4.6, -1.1, 1.2, 2.9], "ωB97M-V": [-4.4, -1.0, 1.3, 3.0], "spread": [0.8, 0.6, 0.5, 0.4]}, "log10_rate_of_first_reaching_its_product_per_site_per_second": {"r²SCAN+rVV10": [-3.3, -2.8, -2.5, -2.3], "rev-vdW-DF2": [-4.1, -3.5, -3.1, -2.8], "optB88-vdW": [-2.9, -2.5, -2.3, -2.1], "HSE06-D3(BJ)": [-3.5, -3.1, -2.7, -2.5], "ωB97M-V": [-3.5, -3.1, -2.7, -2.5], "spread": [1.2, 1.0, 0.8, 0.7]}, "log10_rate_per_site_per_second_if_it_were_the_only_reaction": {"r²SCAN+rVV10": [-3.3, -2.9, -3.4, -4.9], "rev-vdW-DF2": [-4.1, -3.5, -4.3, -5.7], "optB88-vdW": [-2.9, -2.5, -3.2, -4.7], "HSE06-D3(BJ)": [-3.5, -3.1, -4.0, -5.4], "ωB97M-V": [-3.5, -3.1, -4.1, -5.5], "spread": [1.2, 1.0, 1.1, 1.0]}}, {"equation": "BuNH₂ → C₄H₁₀N* + H*, by N–H scission, opening one of the face's Si–N bonds", "note": "By r²SCAN+rVV10 at 250 °C its product mostly falls back, so its rate rests on the assumed further step, and would be higher if that is quicker.", "vibrations": "calculated and estimated", "over_its_transition_state_from_the_bound_molecule": {"log10_prefactor_per_second_at_250_C": 13.2, "log10_rate_constant_per_second": {"r²SCAN+rVV10": [-5.7, -2.1, 0.3, 2.1], "rev-vdW-DF2": [-4.7, -1.3, 1.1, 2.7], "optB88-vdW": [-4.7, -1.3, 1.0, 2.7], "HSE06-D3(BJ)": [-5.7, -2.1, 0.4, 2.1], "ωB97M-V": [-6.8, -2.9, -0.4, 1.5], "spread": [2.1, 1.6, 1.5, 1.2]}}, "log10_rate_per_site_per_second_if_it_were_the_only_reaction": {"r²SCAN+rVV10": [-10.5, -9.3, -10.0, -10.6], "rev-vdW-DF2": [-10.6, -10.2, -10.9, -11.4], "optB88-vdW": [-9.0, -8.5, -9.4, -10.1], "HSE06-D3(BJ)": [-10.4, -9.5, -10.3, -10.8], "ωB97M-V": [-11.4, -9.6, -10.0, -10.6], "spread": [2.4, 1.7, 1.5, 1.3]}}, {"equation": "NH₂* + BuNH₂ → C₄H₁₀N* + NH₃", "vibrations": "calculated and estimated", "over_its_transition_state_from_the_bound_molecule": {"log10_prefactor_per_second_at_250_C": 13.2, "log10_rate_constant_per_second": {"r²SCAN+rVV10": [-7.7, -3.7, -1.0, 0.9], "rev-vdW-DF2": [-6.2, -2.5, 0.0, 1.9], "optB88-vdW": [-6.9, -3.0, -0.4, 1.5], "HSE06-D3(BJ)": [-7.4, -3.5, -0.8, 1.1], "ωB97M-V": [-9.0, -4.8, -1.9, 0.2], "spread": [2.8, 2.3, 1.9, 1.7]}}, "log10_rate_per_site_per_second_if_it_were_the_only_reaction": {"r²SCAN+rVV10": [-12.5, -10.3, -8.8, -7.7], "rev-vdW-DF2": [-12.0, -10.0, -8.5, -7.5], "optB88-vdW": [-11.1, -9.2, -7.9, -6.9], "HSE06-D3(BJ)": [-12.1, -10.0, -8.6, -7.5], "ωB97M-V": [-13.7, -11.3, -9.6, -8.4], "spread": [2.6, 2.1, 1.7, 1.5]}}]}, "run_times": ["placing of the adsorbate's starts, by geometry alone: 5 s on 4 vCPUs (Intel Xeon).", "relaxations with a learned potential, and not DFT, 2 runs (121 atoms): 1 to 38 s each on one shared H100.", "anneals by molecular dynamics, and relaxations with a learned potential, and not DFT, 4 runs (117 to 121 atoms): 22 to 68 s each on one shared H100.", "search for poses with the learned potential PET-MAD-S 1.6.0 and D3 (121 atoms): 1,742 s on 16 vCPUs (AMD EPYC).", "r²SCAN+rVV10 relaxation, with the learned potential PET-MAD choosing the steps, 15 runs (105 to 121 atoms): 33 to 97 s each on 16 vCPUs (AMD EPYC).", "r²SCAN+rVV10 single point, with a search for lower electronic states, 22 runs (105 to 121 atoms): 37 to 79 s each on 16 vCPUs (AMD EPYC, Intel Xeon).", "r²SCAN+rVV10 relaxation of a molecule in the DFT code, with the learned potential PET-MAD choosing the steps, 2 runs (4 to 16 atoms): 23 to 33 s each on 8 vCPUs (AMD EPYC).", "r²SCAN+rVV10 single point of a molecule in the DFT code, with a search for lower electronic states, 2 runs (4 to 16 atoms): 20 to 23 s each on 8 vCPUs (AMD EPYC).", "search for the step's paths with the learned potential PET-MAD and D3(BJ), 2 runs (121 atoms): 6,424 to 6,804 s each on 16 vCPUs (AMD EPYC).", "first guesses at the step's saddles with the learned potential PET-MAD and D3(BJ), 2 runs (121 atoms): 384 to 481 s each on 16 vCPUs (AMD EPYC, Intel Xeon).", "searches for saddles and their ends with a learned potential, and not DFT, 6 runs (121 atoms): 18 to 117 s each on one shared H100.", "turning groups about their bonds, with no energies, 2 runs: 4 s each on 4 vCPUs (AMD EPYC).", "checks of the proposed structures with the learned potential PET-MAD and D3(BJ), 2 runs (121 atoms): 504 to 1,413 s each on 8 vCPUs (AMD EPYC).", "r²SCAN+rVV10 search for saddles and their ends in the DFT code, with the learned potential PET-MAD choosing the steps, 4 runs (121 atoms): 542 to 1,282 s each on 16 vCPUs (AMD EPYC).", "rev-vdW-DF2 single point of a molecule in the DFT code, with a search for lower electronic states, 2 runs (4 to 16 atoms): 16 to 29 s each on 8 vCPUs (AMD EPYC).", "optB88-vdW single point of a molecule in the DFT code, with a search for lower electronic states, 2 runs (4 to 16 atoms): 17 to 22 s each on 8 vCPUs (AMD EPYC).", "HSE06-D3(BJ) single point of a molecule in the DFT code, with a search for lower electronic states, 2 runs (4 to 16 atoms): 16 to 34 s each on 8 vCPUs (AMD EPYC).", "ωB97M-V single point of a molecule in the DFT code, with a search for lower electronic states, 2 runs (4 to 16 atoms): 47 to 86 s each on 8 vCPUs (AMD EPYC).", "rev-vdW-DF2 single point, with a search for lower electronic states, 2 runs (105 to 121 atoms): 24 to 48 s each on 16 vCPUs (AMD EPYC).", "optB88-vdW single point, with a search for lower electronic states, 2 runs (105 to 121 atoms): 27 to 43 s each on 16 vCPUs (AMD EPYC).", "HSE06-D3(BJ) single point, with a search for lower electronic states, 2 runs (105 to 121 atoms): 12 to 17 s each on one H200.", "ωB97M-V single point, with a search for lower electronic states (105 atoms): 26 s on one H200.", "rev-vdW-DF2 single points on 3 structures in the DFT code, with a search for lower electronic states, 2 runs (121 atoms): 156 to 160 s each on 16 vCPUs (AMD EPYC).", "optB88-vdW single points on 3 structures in the DFT code, with a search for lower electronic states, 2 runs (121 atoms): 129 to 135 s each on 16 vCPUs (AMD EPYC).", "HSE06-D3(BJ) single points on 3 structures in the DFT code, with a search for lower electronic states, 2 runs (121 atoms): 36 to 66 s each on one H200.", "ωB97M-V single points on 3 structures in the DFT code, with a search for lower electronic states, 2 runs (121 atoms): 66 to 92 s each on one H200.", "rev-vdW-DF2 single points on 5 structures in the DFT code, with a search for lower electronic states (121 atoms): 220 s on 16 vCPUs (AMD EPYC).", "optB88-vdW single points on 5 structures in the DFT code, with a search for lower electronic states (121 atoms): 233 s on 16 vCPUs (AMD EPYC).", "HSE06-D3(BJ) single points on 5 structures in the DFT code, with a search for lower electronic states (121 atoms): 70 s on one H200.", "ωB97M-V single points on 5 structures in the DFT code, with a search for lower electronic states (121 atoms): 105 s on one H200.", "ωB97M-V single point, with a search for lower electronic states (121 atoms): 26 s on one H100.", "r²SCAN+rVV10 force constants by finite differences in the DFT code, 9 runs (105 to 121 atoms): 150 to 1,128 s each on 16 vCPUs (AMD EPYC, Intel Xeon).", "r²SCAN+rVV10 force constants by finite differences in the DFT code (16 atoms): 709 s on 8 vCPUs (Intel Xeon)."]}